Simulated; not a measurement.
{"formula": "ThFe2Ge2", "space_group": "I4/mmm", "property": "magnetocrystalline anisotropy and orbital moments", "method": {"name": "r²SCAN with spin–orbit coupling, in the projected form, by second variation, summed by tetrahedra", "program": "dft", "known_error": "On 20 ferromagnetic metals in our tests, given their measured structures and orders, it had the measured easy direction for 16 and the anisotropy constant within a factor of two for 10, but another order can reverse its sign. r²SCAN has no unique form for spins that can tilt. On 60 random magnets with small cells, in the DFT code but with smearing, older PAW data and coarser k-meshes, the spin–orbit part in its multicollinear form, which we trust less, differed from the projected form's by a median of 21%, and had the other sign for 6. In the projected form, second variation came within 10% of self-consistent runs for 56 of the 58 of those that had both."}, "notes": ["In the calculated order, spins are opposed in half of the Fe–Fe pairs at 2.91 Å and in all at 4.12 Å. The real crystal's pattern can be another.", "With so heavy an element, second variation can be a third off a self-consistent result.", "The anisotropy is for 0 K, and includes the dipolar energy. We haven't tested the orbital moments against measurements.", "The remaining notes are on the crystal's structure and ground state.", "r²SCAN can give a metal moments that are too large, or that the real one lacks, and can choose the wrong order."], "caution": "The crystal's structure or ground state is in some doubt; see the notes after the results.", "structure": {"cell": {"a": 4.115, "c": 10.416}, "sites": [["Th", "2a", 0, 0, 0], ["Fe", "4d", 0, 0.5, 0.25], ["Ge", "4e", 0, 0, 0.3741]], "relaxed_in": "r²SCAN", "starting_structure": "a calculated one from the Materials Project"}, "values": {"anisotropy_constant_MJ_per_m3": 1.11, "anisotropy_energy_meV_per_magnetic_atom": 0.31, "easy_axis": "[1 −1 0]", "direction_is_clear_of_the_k_point_error": true, "orbital_moments_μB": {"spins along [1 −1 0]": {"Fe": 0.105}, "spins along [110]": {"Fe": 0.098}}}, "ground_state": {"method": "r²SCAN", "program": "dft", "energy_above_hull_meV_per_atom": 0, "magnetic_order": "antiferromagnetic"}, "notes_on_the_results": {"notes": ["Spin–orbit coupling is added to the collinear state by second variation. In r²SCAN the spin moments within atomic spheres are Fe ±2.61 μB.", "The easiest direction is [1 −1 0]. Spins along [110] cost 0.307 meV per magnetic atom more, and along c, the hardest, 0.307. The barrier between the first two is K = 1.11 MJ/m³, to within about 0.07 from the k-points and how they are summed. The order has less symmetry than the crystal, and this is for the domain whose spins are reversed by the shortest step along [1 −1 1] and kept by that along [111].", "In meV per magnetic atom, the energy along [110] less that along [1 −1 0] is made of +0.194 from spin–orbit coupling in second variation with smearing, +0.040 from removing the smearing and +0.073 from the dipolar fields between the atoms (without a sample's shape). Half the change in each element's spin–orbit energy is Th +0.058, Fe +0.075, Ge +0.048. That splits what two elements cause together equally between them, and would add up to the first part if second order were exact.", "Orbital moments are means over a site's atoms, projected on orthogonalised (Löwdin) atomic orbitals, in second variation, and positive where parallel to the atom's spin.", "The dipolar part is summed over the spin density of the run without spin–orbit coupling. It leaves out each atom's field on itself, taking an atom to be all the points that lie nearest to it. With touching spheres as the atoms, it would be +0.067 meV per magnetic atom, in place of +0.073.", "In its projected form, r²SCAN sees the spin density only along the direction that is being tested, so a tilt of the spins away from that direction has no exchange field.", "The finest k-mesh has 6,912 points. The directions' energies are summed on it by tetrahedra, which have no smearing but converge more slowly with the k-mesh. The density, the spin and orbital moments and the elements' shares have a Gaussian smearing of 0.1 eV. The PAW data and the cutoff, of 561 eV, are the defaults of the DFT code.", "The remaining notes are on the crystal's structure and ground state.", "In its magnetic order, a distortion strains the crystal by up to 1.7%, which is averaged out in the structure that is given."]}, "run_times": {"this_property": ["r²SCAN single point (10 atoms, 256 k-points, spin-polarised): 58 s on 4 vCPUs (Intel Xeon).", "NumPy and SciPy, dipolar sum over the spin density: 8 s on 4 vCPUs (Intel Xeon).", "r²SCAN single point with force-theorem magnetic anisotropy, continued from the converged state, 3 runs (10 atoms, 256 k-points, spin-polarised): from 2.8 min to 24 min (6,912-point k-mesh for the non-self-consistent bands) on 4 vCPUs (Intel Xeon), summing to 37 min.", "Together these used 2.5 vCPU-hours."]}}